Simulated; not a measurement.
{"formula": "Cs4CdZnSn2", "space_group": "C2/m", "property": "refractive index and optical absorption", "method": {"name": "r²SCAN by independent particles, moved to HSE06's gap, without excitons, local fields, phonons or spin–orbit coupling", "program": "dft", "known_error": "In our tests on 54 crystals with direct gaps over 1.2 eV, it missed the refractive index measured below the gap by 3% on average, while Abbe numbers were about a quarter too high, and absorption near the edge was often only half the measured."}, "structure": {"cell": {"a": 8.54, "b": 12.077, "c": 7.061, "beta": 90.74}, "sites": [["Cs", "8j", 0.1539, 0.3338, 0.7494], ["Cd", "2a", 0, 0, 0], ["Zn", "2c", 0, 0, 0.5], ["Sn", "4i", 0.235, 0, 0.7368]], "relaxed_in": "r²SCAN", "starting_structure": "a calculated one from the Open Quantum Materials Database"}, "values": {"refractive_index_at_long_wavelengths": 3.07, "electronic_permittivity": 9.45, "refractive_index_at_589_nm": 3.38, "refractive_index_at_589_nm_by_polarisation": {"along b": 2.78, "at 10° from c": 3.8, "at 11° from a": 3.56}, "birefringence_at_long_wavelengths": 0.648, "birefringence_at_589_nm": 1.017, "abbe_number": null, "onset_of_direct_absorption_at_1_per_μm_eV": 0.94, "onset_above_band_gap_eV": 0.12, "onset_of_direct_absorption_at_10_per_μm_eV": 1.58, "direct_absorption_at_589_nm_per_μm": 38, "efficiency_of_an_ideal_solar_cell_0.5_μm_thick_by_direct_absorption_percent": 23.8}, "ground_state": {"method": "r²SCAN", "program": "dft", "energy_above_hull_meV_per_atom": 2, "magnetic_order": "none"}, "notes_on_the_results": {"notes": ["Every transition is moved up by 0.18 eV, which makes the least direct gap 0.83 eV, as in HSE06. That is also its band gap.", "The transition across r²SCAN's least direct gap, at Γ, is weak: its Kane energy 2|p|²/m is 0.39 eV, as a mean over polarisations. The first transition at that point whose mean Kane energy is 1 eV or more lies 1.17 eV higher.", "Some polarisation reaches 1 per μm at 0.83 eV, and at 1.41 eV all of them do, a spread of 0.57 eV. The first polarisation lies along b and the last at 23° from a, 90° apart.", "Up to 8 eV, the mean ε₂, smoothed by 0.1 eV, has peaks of 14 at 2.4 eV and 7.3 at 3.8 eV.", "Light of 589 nm lies above the direct gap, so the index there is the real part of a complex one, which we haven't tested and which can change fast with the wavelength. The mean index doesn't rise from 656 nm to 486, where it is 3.89 and 2.72, so it has no Abbe number.", "Sunlight (AM1.5G) offers 52.9 mA/cm² above the band gap of 0.83 eV, of which a film 500 nm thick on a mirror, with no reflection at its front, absorbs 47.7. With only the radiative loss of a perfect absorber with that gap, a film's efficiency would be 23.8%.", "The onsets share the error of HSE06's gap. In our tests on 27 semiconductors to which it gave under 1 eV, HSE06 missed the measured gap by 0.2 eV on average.", "The remaining notes are on the crystal's structure and ground state.", "At its size, the gap in r²SCAN is typically 20 to 40% too narrow, by our tests, and can be under half the real one."]}, "run_times": {"this_property": ["HSE06 single point with band energies (8 atoms, 48 k-points, bands at 7 k-points): 26 s on 16 vCPUs (Intel Xeon).", "r²SCAN single point with independent-particle optics (8 atoms, 96 k-points, 48-point k-mesh for the optics, 108 bands, k·p interpolation between the k-points): 2.0 min on 4 vCPUs (Intel Xeon).", "r²SCAN single point with independent-particle optics (8 atoms, 96 k-points, 1 k-point for the optics, 16 empty bands): 45 s on 4 vCPUs (Intel Xeon).", "Together these used 18 vCPU-minutes."]}}